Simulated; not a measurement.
{"fragment": "Si2H6", "formula": "Si2H6", "covered_by": "CH2CHCH2*, 6 in the cell, or 5.2 a nm²", "face": "NiSi₂(111)", "about": "Part of a network of reactions for the thermal atomic layer deposition of NiSi2 on itself. The slab was cut from the crystal at rev-vdW-DF2's lattice (a = 5.437 Å), and is 10.9 Å thick, with its lowest 50% of atoms held and Si outermost. In rev-vdW-DF2 it had the lowest surface energy of 18 endings of 9 low-index faces that aren't polar, each in its smallest cell, at chemical potentials midway between those of the film's equilibria with its two neighbouring solids. In rev-vdW-DF2's tests of this slab with Cl, CO and an adatom, a finer k-mesh than the energies' moved an energy of adsorption by up to 0.02 eV (2.5%), a wider cell (where the site was the same) by 0.009 eV (1.1%), and more held layers by 0.01 eV (1.2%), where the percentages are of those energies' mean size.", "method": "Plane-wave PAW DFT in our DFT code. rev-vdW-DF2 made the structures and vibrations, from starts that learned potentials proposed, and r²SCAN+rVV10, optB88-vdW and RPBE are single points on those structures. optB88-vdW is close kin to rev-vdW-DF2, so their agreement shows little. RPBE has no dispersion, so it binds large fragments too weakly, to the slab and to each other. A star marks what is adsorbed. Energies are electronic, with no zero-point energy unless they say so. PET-MAD ran with D3 dispersion. The slab is Ni36Si72, with its lowest 54 atoms held, in a cell of 1.15 nm² by 35 Å, with a dipole correction. Its k-mesh is 2×2 shifted for structures and 3×3 shifted for energies, which are extrapolated from a Gaussian smearing of 0.2 eV. Each energy had a search for lower electronic states. rev-vdW-DF2's also tested for a magnet, and the other methods have spin only where it found one. In a bond or a structure the slab's atoms are marked (s) and the layer's (l), and z is from the slab's highest atom under the layer alone. Atoms count as bonded within 1.22 times the sum of their covalent radii plus 0.1 Å, and hollows of different stacking aren't told apart. Wavenumbers are with the slab held still, so by the reduced mass the stretch of a bond to one of its atoms is too low, by up to about half where that atom is much the lighter. The layer is held still too, so the stretch of a heavy atom's bond to one of its light atoms can be several times too low. The layer's copies are spectators, and whatever the equation names is added to them. Every structure has that same count, which stay whole on the slab but are arranged anew, and its energy is taken against the layer alone, as its own search arranged it, which needn't be the lowest way. What is added can squeeze the spectators into the rest of a small cell, which can cost more than on a wide face at this coverage. Only a metal atom that is added, bare or in a complex, may bond to spectators, and not if one of its ligands is their like. Any other bond to one counts as another species, and so as another step. Whether such a layer would form, or last at a process's temperature, isn't tested here.", "the_layer_alone_in_rev-vdW-DF2": {"copies_by_their_bonds": {"C to 1 Si": 4, "C to 1 Si (×3)": 2}, "it_rebuilds_the_face": "It moves atoms of the slab by up to about 0.9 Å."}, "known_errors": ["Against 9 binding energies of H, O and small molecules on Ru, Rh and Ir, derived from measurements, the mean absolute error was 0.33 eV (29% of the mean size) in rev-vdW-DF2, 0.49 (43%) in r²SCAN+rVV10, 0.33 (29%) in optB88-vdW and 0.29 (25%) in RPBE. In rev-vdW-DF2, all of them were too strong. RPBE's error is mostly that of NH₃ and two alkanes, which it binds too weakly or not at all. In rev-vdW-DF2, 7 differences between them of over 0.2 eV (0.61 on average) were 25% off, and 100% had the right sign. So rev-vdW-DF2 missed our pass mark (0.2 eV and 25%, with differences under 50% off and 85% right in sign). Trends between faces are barely tested. No measured case had a halogen, a precursor or a large ligand, or was on Mo or a compound.", "That check is of clean faces. Among spectators only two values were checked, water's binding among O on Ru and CO's barrier to burning among O on Rh (with 0.44 of a layer, against the measured 0.5), and the mean absolute error was 0.18 eV (20% of the mean size) in rev-vdW-DF2, 0.33 (37%) in r²SCAN+rVV10, 0.18 (21%) in optB88-vdW and 0.27 (30%) in RPBE. These are too few for a pass.", "A lower arrangement may exist. A fragment that is no step's reactant has seldom had such a start.", "Of 161 random states and tops on covered faces, a search twice as long from another seed found one lower by over 0.1 eV for 29 (18%), by 1.12 eV at most, and only a higher one for 25. It found one for 1 of the 2 that had none.", "In 14 random cases with no spin in the narrower cells, VASP's r²SCAN+rVV10 gave the saddles' heights over their two ends within 0.008 eV of this program's on average (1.0% of their mean size), and 0.04 eV at worst."], "search": "The learned potential PET-MAD relaxed 112 starts, and then 64 changes to the lowest. The starts brought the free molecule down onto the layer or into a hole in it, or took its poses from the clean face, so a lower form may lie behind a barrier. Some were set aside, as two spectators came within bonding distance (3 starts); one of the slab's atoms left its site (1 start). Another learned potential relaxed the lowest again. DFT relaxed 5 of the proposed structures.", "reaction": "Si2H6(g) → Si2H6*", "its_energy_eV": {"covered": {"rev-vdW-DF2": -0.44, "r²SCAN+rVV10": -0.43, "optB88-vdW": -0.58, "RPBE": 0.23, "range": "0.81 eV, 193% of their mean size (0.15 eV without RPBE)", "signs": "differ, but only by RPBE's"}, "clean": {"rev-vdW-DF2": -0.36, "r²SCAN+rVV10": -0.35, "optB88-vdW": -0.44, "RPBE": 0.2}}, "rise_from_the_clean_face_eV": {"rev-vdW-DF2": -0.08, "r²SCAN+rVV10": -0.08, "optB88-vdW": -0.14, "RPBE": 0.03, "range": "0.17 eV, of values near zero (0.06 eV without RPBE)", "signs": "too near zero to tell"}, "in_rev-vdW-DF2": {"bonded": "it lies clear of the slab", "bonded_on_the_clean_face": "no bond to the slab", "bonds_to_the_slab_Å": "none, and the nearest contact is 3.67 Å", "own_bonds_Å": {"Si1–H2": 1.49, "Si1–H3": 1.5, "Si1–H4": 1.5, "Si1–Si5": 2.35, "Si5–H6": 1.49, "Si5–H7": 1.5, "Si5–H8": 1.5}, "bader_charge_e": 0.0, "bader_charges_e": {"Si1": 1.95, "H2": -0.65, "H3": -0.64, "H4": -0.64, "Si5": 1.93, "H6": -0.65, "H7": -0.65, "H8": -0.65}, "work_function_eV": {"the_layer_alone": 3.99, "with_it": 4.02}, "wavenumbers_cm-1": "35 44 57 70 85 142 190 363 376 416 607 609 807 884 909 912 922 926 2137 2143 2147 2150 2159 2161", "to_the_nearest_spectators_Å": ["H4–H(l) 2.35", "H7–H(l) 2.54", "Si1–H(l) 3.29"], "structure_Å": "Si1 0.00 0.00 4.41; H2 1.08 0.87 4.98; H3 -1.30 0.40 5.03; H4 -0.10 0.25 2.94; Si5 0.40 -2.26 4.89; H6 1.69 -2.75 4.32; H7 -0.71 -3.10 4.34; H8 0.44 -2.45 6.37; H(l) 1.52 0.12 1.25; H(l) -0.47 -4.98 2.64; H(l) -1.30 3.02 4.19"}, "notes_on_the_results": {"doubts": ["Si2H6*, with the layer, moves an atom of the slab by about 1.12 Å, so it doesn't simply lie on the face as that was cut."]}, "run_times": ["a search for a fragment's layers with the learned potential PET-MAD (196 atoms): 9,263 s on 16 vCPUs (AMD EPYC).", "anneals by molecular dynamics, and relaxations with a learned potential, and not DFT (156 atoms): 119 s on one shared H100.", "relaxations with a learned potential, and not DFT, 2 runs (156 to 164 atoms): 1 s each on one shared H100.", "rev-vdW-DF2 relaxation of a slab in our DFT code, 10 runs (156 to 164 atoms): 159 to 976 s each on 16 vCPUs (AMD EPYC, Intel Xeon).", "rev-vdW-DF2 single point on a slab in our DFT code, with a search for lower electronic states, 6 runs (156 to 164 atoms): 41 to 880 s each on 16 vCPUs (AMD EPYC, Intel Xeon).", "a search for a fragment's poses with the learned potential PET-MAD (116 atoms): 408 s on 16 vCPUs (AMD EPYC).", "a search for a fragment's poses among spectators with the learned potential PET-MAD (164 atoms): 1,718 s on 16 vCPUs (AMD EPYC).", "r²SCAN+rVV10 single point on a slab in our DFT code, with a search for lower electronic states, 3 runs (156 to 164 atoms): 366 to 714 s each on 16 vCPUs (Intel Xeon).", "optB88-vdW single point on a slab in our DFT code, with a search for lower electronic states, 3 runs (156 to 164 atoms): 70 to 191 s each on 16 vCPUs (AMD EPYC, Intel Xeon).", "RPBE single point on a slab in our DFT code, with a search for lower electronic states, 3 runs (156 to 164 atoms): 62 to 127 s each on 16 vCPUs (AMD EPYC, Intel Xeon).", "rev-vdW-DF2 force constants of an adsorbate by finite differences in our DFT code, 2 runs (164 atoms): 425 to 1,491 s each on 16 vCPUs (AMD EPYC, Intel Xeon)."]}